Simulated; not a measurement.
{"formula": "Ba3Ti2S7", "space_group": "I4/mmm", "property": "band gap under pressure", "method": {"name": "r²SCAN, from cells of slightly less and more volume with the shape and atoms relaxed, at 0 K", "program": "dft", "known_error": "In our tests of r²SCAN on nine mostly stiff crystals without moments, the gap's dE/d ln V was on average 1.0 eV from the measured one and its dE/dP 7 meV per GPa, though a soft crystal's error per GPa can be many times that."}, "caution": "Some of these results are doubtful; see the notes after them.", "structure": {"cell": {"a": 4.796, "c": 25.34}, "sites": [["Ba", "2a", 0, 0, 0], ["Ba", "4e", 0, 0, 0.1812], ["Ti", "4e", 0, 0, 0.4015], ["S", "2b", 0, 0, 0.5], ["S", "4e", 0, 0, 0.3058], ["S", "8g", 0, 0.5, 0.0951]], "relaxed_in": "r²SCAN", "starting_structure": "a calculated one from the Alexandria database"}, "values": {"gap_slope_with_pressure_meV_per_GPa": -21.3, "gap_slope_with_log_volume_eV": 1.41, "least_direct_gap_slope_with_log_volume_eV": 1.42, "hydrostatic_bulk_modulus_GPa": 65.9}, "ground_state": {"method": "r²SCAN", "program": "dft", "energy_above_hull_meV_per_atom": 38, "band_gap_eV": 0.11, "magnetic_order": "none"}, "notes_on_the_results": {"notes": ["With 1% less and more volume (steps of 0.01 in ln V), and the shape and atoms relaxed, the pressure changes by +0.67 and −0.64 GPa, which is a bulk modulus of 65.9 GPa. Each 1% of volume changes a by 0.32% and c by 0.35%.", "The r²SCAN gap changes by −13 meV when squeezed and by +15 meV when stretched, so dE/d ln V is 1.41 eV and dE/dP is −21.3 meV per GPa.", "The least direct gap changes by −14 meV when squeezed and by +14 meV when stretched, so its dE/d ln V is 1.42 eV and its dE/dP is −21.6 meV per GPa.", "Its elastic constants didn't settle whether the structure is mechanically stable, and these results are for it with its symmetry kept.", "The remaining notes are on the crystal's structure and ground state.", "In r²SCAN, a gap as narrow as this crystal's is often half the real one, or less."]}, "run_times": {"this_property": ["r²SCAN relaxation in a fixed cell, 5 runs (12 atoms, 128 k-points): from 6 s (1 step) to 12 s (4 steps) on 16 vCPUs (AMD EPYC), summing to 47 s.", "r²SCAN single point with band energies, 3 runs (12 atoms): from 6 s to 8 s (both of those: 100 k-points, bands at 60 k-points) on 16 vCPUs (AMD EPYC), summing to 22 s.", "Together these used 18 vCPU-minutes."]}}